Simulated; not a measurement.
{"formula": "Ca6V2N6H", "space_group": "R-3", "property": "relaxed structure and formation energy", "method": {"name": "r²SCAN", "program": "dft", "known_error": "On compounds other than oxides and halides in our tests, it missed measured formation enthalpies by 0.06 eV per atom and volumes by 1.6% on average. Its competing phases and elements may have used any of our builds. Put on one zero, their energies agreed within 0.13 meV per atom in nine of ten, but about one magnetic run in fifty ended in another state."}, "notes": ["A learned potential took the relaxation's first steps, and DFT finished it. No distortion of lower symmetry was looked for, except any that an order of spins or orbitals brings, so the crystal may be unstable against one.", "The hull is built from a list of measured and predicted phases of these elements, in the same method. Most of those were relaxed by a learned potential and then loosely by DFT, which in a few left the potential's cell as it was.", "In our tests the cohesive energies of 22 transition metals missed by 0.4 eV per atom on average, and a compound carries its elements' errors in proportion.", "The formation energy is relative to fcc Ca, bcc V, N₂ molecules and H₂ molecules.", "Our list of phases has no other structure of this formula, so none was compared.", "Its gap is called direct or indirect in the zone of the magnetic cell, which is twice as large as the crystal's primitive cell and folds its bands.", "r²SCAN can choose the wrong magnetic order, or give one to a crystal that really has none."], "caution": "Some of these results are doubtful; see the notes after them.", "values": {"formation_energy_eV_per_atom": -1.242, "energy_above_hull_meV_per_atom": 0, "cohesive_energy_eV_per_atom": 4.77, "band_gap_eV": 0.1, "gap_is_direct": false, "least_direct_gap_eV": 0.26, "density_g_per_cm3": 3.22, "volume_Å3_per_atom": 14.71, "magnetic_order": "antiferromagnetic", "kind_of_order_is_decided_in_this_method": false, "net_moment_μB_per_formula_unit": 0.0, "dimensions_of_bonding": 3, "is_polar": false, "nearest_neighbours_Å": {"V–N": 1.82, "Ca–N": 2.45, "Ca–H": 2.69}, "neighbours": {"Ca": "5 N at 2.45 to 2.58 Å and 1 H at 2.69 Å [CaN₅H octahedron, uneven bonds, angles 74 to 101°]", "V": "3 N at 1.82 Å and 1 V at 2.49 Å [VN₃, with angles of 113°]", "N": "1 V at 1.82 Å and 5 Ca at 2.45 to 2.58 Å", "H": "6 Ca at 2.69 Å"}, "shortest_distances_of_other_pairs_Å": {"Ca–V": 2.98, "Ca–Ca": 3.19}, "lowest_mixture_of_other_formulas": [{"formula": "Ca3VN3", "space_group": "Cmcm", "share_of_atoms": 0.7, "formation_energy_eV_per_atom": -1.264, "structure_is_from": "the Materials Project"}, {"formula": "Ca2VN3", "space_group": "C2/c", "share_of_atoms": 0.2, "formation_energy_eV_per_atom": -1.414, "structure_is_from": "the Materials Project"}, {"formula": "CaH2", "space_group": "Pnma", "share_of_atoms": 0.1, "formation_energy_eV_per_atom": -0.673, "structure_is_from": "the Materials Project"}], "energy_above_that_mixture_meV_per_atom": -7}, "structure": {"cell": {"a": 9.055, "c": 9.32}, "sites": [["Ca", "18f", 0.0549, 0.2716, 0.157], ["V", "6c", 0, 0, 0.3664], ["N", "18f", 0.0458, 0.2127, 0.6844], ["H", "3a", 0, 0, 0]], "relaxed_in": "r²SCAN", "before_relaxation": {"source": "a guess, made by putting other elements into another crystal's structure, and relaxing or resizing it with learned potentials", "space_group": "R-3", "cell": {"a": 9.09, "c": 9.416}, "sites": [["Ca", "18f", 0.054, 0.2709, 0.1584], ["V", "6c", 0, 0, 0.3662], ["N", "18f", 0.0469, 0.2131, 0.6836], ["H", "3a", 0, 0, 0]]}}, "notes_on_the_results": {"notes": ["Through its 5 N and 1 H, Ca shares edges with 10 Ca and 1 V, and corners with 5 Ca (Ca–N/H–Ca 165 to 180°) and 3 V. Through its 3 N, V shares edges with 3 Ca, and corners with 9 Ca.", "The relaxed crystal is itself among the listed phases, one built by analogy with a form of Ca₆Cr₂N₆H.", "The magnetic order is undecided, since the lowest states are too close to rank with confidence.", "In its magnetic order, a distortion strains the crystal by up to 0.8% and shifts atoms by up to 0.05 Å, which is averaged out in the structure that is given. Before that averaging, V has 3 N (1 at 1.79, 1 at 1.83 and 1 at 1.84 Å).", "In r²SCAN, a gap as narrow as this crystal's is often half the real one, or less."]}, "run_times": {"relaxation_and_ground_state": ["The learned potential PET-OMat, first guess at the structure, which DFT may not use (15 atoms): 10 s on 4 vCPUs (AMD EPYC).", "r²SCAN single point (15 atoms, 54 k-points, spin-polarised): 6 s on 4 vCPUs (AMD EPYC).", "r²SCAN single point, 13 runs (light settings): from 7 s (15 atoms, 250 k-points) to 2.2 min (60 atoms, 80 k-points, spin-polarised) on 16 vCPUs (Intel Xeon), summing to 9.2 min.", "r²SCAN relaxation, 4 runs (spin-polarised): from 18 s (15 atoms, 196 k-points, 6 steps) to 4.6 min (30 atoms, 84 k-points, 12 steps) on 16 vCPUs (Intel Xeon), summing to 6.3 min.", "r²SCAN single point, 4 runs (30 atoms, spin-polarised): from 45 s (216 k-points) to 2.2 min (480 k-points) on 16 vCPUs (Intel Xeon), summing to 6.3 min.", "r²SCAN relaxation, 2 runs (30 atoms, spin-polarised): 71 s (192 k-points, 2 steps) and 11 min (84 k-points, 9 steps) on 16 vCPUs (Intel Xeon).", "r²SCAN single point with band energies, 3 runs (30 atoms, 216 k-points, spin-polarised): from 82 s (bands at 30 k-points) to 2.2 min (bands at 185 k-points) on 16 vCPUs (Intel Xeon), summing to 5.2 min.", "Together these used 10 vCPU-hours."]}}